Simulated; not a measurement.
{"formula": "AlTaO4", "space_group": "C2/m", "property": "lattice thermal conductivity", "of": {"temperature_K": 600}, "method": {"name": "the phonons' Boltzmann equation with three-phonon, four-phonon and isotope scattering, and wave-like tunnelling between branches, on forces from r²SCAN", "program": "The DFT code, phono3py 4.13 and FourPhonon 1.3, with our own scripts for the force constants", "known_error": "In our test of r²SCAN near 300 K on 44 crystals that are bonded in three dimensions, it lay typically 13% above single crystals' measured values and 50% above polycrystals', and one in ten was off by a factor of 2."}, "notes": ["The conductivity is a mean over directions, for the perfect lattice as it is at 0 K, whether or not that survives to this temperature.", "The force constants were fitted to the forces in 118 randomly displaced supercells, with Born charges found by perturbation theory with r²SCAN.", "The strongest bonds set the cubic forces' share, which says little of a loosely held atom.", "The carriers' medians are weighted by the heat that each mode carries, and that of the free path needn't be the product of the other two. These medians follow whichever modes still carry the heat, so more scattering can raise them.", "Branches are counted from the lowest at each wavevector.", "The phonons' mesh has 910 wavevectors, and a listed mode's share of the heat is that of all its equivalent wavevectors together. The modes nearest Γ also stand for the longer waves that the mesh misses, so their shares, and those of the lowest frequencies, depend on the mesh.", "Tunnelling between branches is in the conductivity, and is left out of the shares of the heat and of the medians. Tunnelling isn't calculated again for any figure in grains, with one isotope or without four-phonon scattering.", "The grains' walls are taken to scatter every phonon.", "Wavevectors q are in the reciprocal axes of the conventional cell.", "The values leave out spin–orbit coupling.", "The remaining notes are on the crystal's structure and ground state.", "A real form can lie above another if it is made at high pressure or temperature. DFT can also misrank two forms, as r²SCAN puts rutile above anatase, and hcp Co above bcc.", "In a wide-gap oxide of Ti, V, Nb, Ta, Mo or W, the gap in r²SCAN is typically 0 to 15% below the measured edge of absorption, by our tests."], "structure": {"cell": {"a": 12.131, "b": 3.779, "c": 6.457, "beta": 107.69}, "sites": [["Al", "4i", 0.2009, 0, 0.3208], ["Ta", "4i", 0.1057, 0, 0.7334], ["O", "4i", 0.0576, 0, 0.3646], ["O", "4i", 0.1413, 0, 0.026], ["O", "4i", 0.2623, 0, 0.642], ["O", "4i", 0.3585, 0, 0.2974]], "relaxed_in": "r²SCAN", "starting_structure": "a measured one from the Crystallography Open Database"}, "values": {"conductivity_W_per_m_K": 8.0, "conductivity_by_axis_W_per_m_K": {"a": 6.7, "b": 10, "c": 7.0}, "isotopically_pure_conductivity_W_per_m_K": 8.0, "conductivity_in_100_nm_grains_W_per_m_K": 5.0, "lattice_thermal_diffusivity_mm2_per_s": 2.5, "isochoric_heat_capacity_MJ_per_m3_K": 3.17, "heat_carriers": {"median_free_path_nm": 40, "median_speed_km_per_s": 3.3, "median_lifetime_ps": 10, "percent_of_heat_capacity_that_carries_half_the_heat": 0.59}, "frequency_below_which_heat_is_carried_cm-1": {"50%": 66, "90%": 202}, "percent_of_heat_by_frequency_cm-1": {"0 to 50": 36, "50 to 100": 34, "100 to 150": 17, "150 to 200": 3, "200 to 250": 2, "250 to 300": 1, "300 to 350": 1, "350 to 400": 1, "over 400": 4}, "percent_of_heat_by_branch": {"1": 39, "2": 25, "3": 17, "4": 6, "5": 2, "6": 1, "7 to 36": 11}, "modes_that_carry_the_most_heat": [{"branch": 1, "at": "q = (1/5, 0, 0)", "equivalent_wavevectors": 2, "frequency_cm-1": 17, "speed_km_per_s": 3.0, "lifetime_ps": 380, "percent_of_heat": 4.3}, {"branch": 2, "at": "q = (0, 1/13, 0)", "equivalent_wavevectors": 2, "frequency_cm-1": 25, "speed_km_per_s": 3.7, "lifetime_ps": 150, "percent_of_heat": 3.4}, {"branch": 2, "at": "q = (0, 0, 1/7)", "equivalent_wavevectors": 2, "frequency_cm-1": 27, "speed_km_per_s": 3.3, "lifetime_ps": 170, "percent_of_heat": 3.2}, {"branch": 1, "at": "q = (0, 1/13, 0)", "equivalent_wavevectors": 2, "frequency_cm-1": 20, "speed_km_per_s": 3.0, "lifetime_ps": 210, "percent_of_heat": 3.2}, {"branch": 1, "at": "q = (1/5, 0, −1/7)", "equivalent_wavevectors": 2, "frequency_cm-1": 29, "speed_km_per_s": 3.4, "lifetime_ps": 160, "percent_of_heat": 3.0}, {"branch": 1, "at": "q = (0, 1/13, 1/7)", "equivalent_wavevectors": 4, "frequency_cm-1": 34, "speed_km_per_s": 3.3, "lifetime_ps": 67, "percent_of_heat": 2.1}, {"branch": 1, "at": "q = (0, 0, 1/7)", "equivalent_wavevectors": 2, "frequency_cm-1": 25, "speed_km_per_s": 3.1, "lifetime_ps": 100, "percent_of_heat": 1.8}, {"branch": 3, "at": "q = (1/5, 0, 0)", "equivalent_wavevectors": 2, "frequency_cm-1": 40, "speed_km_per_s": 6.8, "lifetime_ps": 27, "percent_of_heat": 1.6}], "heat_capacity_weighted_anharmonic_linewidth_percent_of_frequency": 3.2, "cubic_forces_at_classical_thermal_displacements_percent_of_harmonic": 17, "four_phonon_percent_of_heat_carrying_phonons_scattering": 7, "tunnelling_percent_of_conductivity": 7}, "ground_state": {"method": "r²SCAN", "program": "dft", "energy_above_hull_meV_per_atom": 7, "magnetic_order": "none"}, "notes_on_the_results": {"notes": ["The conductivity would be 7% higher without four-phonon scattering, and unchanged in the relaxation-time approximation.", "Our own correction for the longest sound waves, which phono3py's mesh samples poorly, gives 14% of the conductivity.", "A separate calculation of its harmonic spectrum, by frozen waves, found no imaginary mode at its own wavevectors.", "The remaining notes are on the crystal's structure and ground state.", "The crystal lies 7 meV per atom above another structure of this formula, a measured one (COD 9004254) in space group Pbcn."]}, "run_times": {"this_property": ["Drawing of randomly displaced supercells: 2 s on 4 vCPUs (AMD EPYC).", "r²SCAN single point, 88 runs: from 8 s (36 atoms, 2×2×2 k-mesh) to 23 s (36 atoms, 18 k-points) on 4 vCPUs (AMD EPYC), summing to 20 min.", "r²SCAN single point, 34 runs (60 atoms): from 6 s (2×2×2 k-mesh) to 11 s (8 k-points) on 16 vCPUs (AMD EPYC), summing to 4.5 min.", "r²SCAN DFPT permittivity and Born charges with their ground state (12 atoms, 72 k-points, further k-points of its own for the field's response): 6 s on 16 vCPUs (AMD EPYC).", "phono3py and FourPhonon, phonon Boltzmann transport with three-phonon scattering and randomly sampled four-phonon processes, after a fit of force constants to given forces (12 atoms, 910 three-phonon q-points): 8.8 min on 16 vCPUs (AMD EPYC).", "Together these used 4.9 vCPU-hours."]}}